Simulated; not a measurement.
{"formula": "Y5Ni2Cu", "space_group": "I4/mcm", "property": "electric field gradients and quadrupole couplings", "method": {"name": "r²SCAN", "program": "our DFT code", "known_error": "In our tests on 74 crystals, 83 quadrupole couplings of various elements lay typically 10% from the measured ones, and within 25% four times in five, though small ones can be far off."}, "notes": ["The gradients are for atoms at rest. Vzz is the tensor's principal value of largest size. A coupling is the size of eQVzz/h, for the isotope's tabulated quadrupole moment Q (Stone, IAEA, INDC(NDS)-0833, 2021). A site's number counts its element's sites in the structure's order.", "The gradient at Ni is less sure than the known error says. In our repeats of gradients over 0.3 × 10²¹ V/m² that passed our other checks, our DFT code's and VASP's sizes differed by over a quarter at 17 of 48 sites of Ni and 12 of 44 of Ir, against 4% of all others."], "caution": "Some of these results are doubtful; see the notes after them.", "values": {"sites": {"Y1": {"Vzz_1e21_V_per_m2": 3.9, "asymmetry": 0.0}, "Y2": {"Vzz_1e21_V_per_m2": 2.32, "asymmetry": 0.04}, "Ni": {"Vzz_1e21_V_per_m2": -4.49, "asymmetry": 0.19, "isotope": "61Ni", "quadrupole_coupling_size_MHz": 17.6, "highest_NQR_line_MHz": 8.85}, "Cu": {"Vzz_1e21_V_per_m2": 0.21, "asymmetry": 0.0, "Vzz_axis": "along c (towards a neighbouring Y)", "isotope": "63Cu", "quadrupole_coupling_size_MHz": 1.12, "highest_NQR_line_MHz": 0.559}}}, "structure": {"cell": {"a": 7.563, "c": 13.008}, "sites": [["Y", "4c", 0, 0, 0], ["Y", "16l", 0.1639, 0.6639, 0.1393], ["Ni", "8h", 0.3765, 0.8765, 0], ["Cu", "4a", 0, 0, 0.25]], "relaxed_in": "r²SCAN", "starting_structure": "a calculated one from the Alexandria database"}, "ground_state": {"method": "r²SCAN", "program": "our DFT code", "energy_above_hull_meV_per_atom": 49, "magnetic_order": "none"}, "notes_on_the_results": {"notes": ["At Cu, a coarser mesh of k-points changes the gradient by 17%.", "By Löwdin's projections, Cu's d orbitals hold 9.71 electrons, and dxy + dx²−y² − (dxz + dyz)/2 − dz² is +0.01, with z along the axis of Vzz. These counts move charge from anions to cations, so they compare only between sites with like neighbours, and to about 0.03 electron. A positive imbalance makes Vzz more positive, but uneven p orbitals, which aren't counted, often outweigh it.", "At Y1, Y2 and Ni, a coarser mesh of k-points may change the gradient by up to a quarter, or by 0.04 × 10²¹ V/m² where it is small."]}, "run_times": {"this_property": ["Our DFT code, r²SCAN single point with electric field gradients (16 atoms, 600 k-points): 31 s on 16 vCPUs (AMD EPYC).", "Our DFT code, r²SCAN single point with electric field gradients (16 atoms, 245 k-points): 34 s on 4 vCPUs (Intel Xeon).", "Our DFT code, r²SCAN single point (16 atoms, 245 k-points): 62 s on 4 vCPUs (Intel Xeon).", "Together these used 15 vCPU-minutes."]}}